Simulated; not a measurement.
{"formula": "SbSI", "space_group": "Pnma", "property": "band gap", "method": {"name": "HSE06, without phonons or spin–orbit coupling, but for the values that name the coupling", "program": "dft", "known_error": "In our tests on 150 semiconductors to which it gave 1 to 4 eV, HSE06 missed the measured gap by 0.3 eV on average, and was up to about 1 eV too narrow in ionic ones."}, "notes": ["HSE06's band edges were sought on its k-mesh, at points where the ground state's bands lie at or near their edges, and where its own levels pointed to a narrower gap. So a place that symmetry doesn't fix is usually taken from those bands, and is only rough.", "The change that spin–orbit coupling makes to the gap is from HSE06 made self-consistent with it.", "In our tests on 16 gaps under 4 eV, HSE06 with the coupling was 0.2 eV narrower than measured on average, and it can be 1 eV narrower in an ionic crystal.", "Coordinates of k are in the reciprocal axes of the conventional cell."], "caution": "The crystal's structure or ground state is in some doubt; see the notes after the results.", "values": {"band_gap_eV": 2.27, "gap_type": "indirect", "valence_top_at": "near k = (0.38, 0.17, 0)", "conduction_bottom_at": "near k = (0.33, 0, 0.44)", "least_direct_gap_eV": 2.39, "least_direct_gap_at": "near k = (0.25, 0, 0.38)", "band_gap_with_spin_orbit_eV": 2.03, "least_direct_gap_with_spin_orbit_eV": 2.16}, "measured": ["The measured band gap is about 1.89 eV, at 300 K, by optical absorption, on a single crystal, taken here to be of the form with space group Pnma (Liu et al., Materials, 2022).", "A measured gap includes the effects of vibrations and of spin–orbit coupling, which usually narrow it, and an optical one is lower again by the exciton's binding. Where the gap is indirect, a value that isn't said to be direct or indirect may be the lowest direct gap.", "Measured: band gap 1.9 eV (powder, room-temperature diffuse reflectance).", "Measured: band gap 1.88 eV.", "Measured: smallest direct gap 1.88 eV (paraelectric, along c, 298 K, E parallel to c, absorption edge)."], "structure": {"cell": {"a": 8.635, "b": 4.087, "c": 10.226}, "sites": [["Sb", "4c", 0.1172, 0.25, 0.1241], ["S", "4c", 0.3458, 0.25, 0.455], ["I", "4c", 0.0094, 0.25, 0.673]], "relaxed_in": "r²SCAN+rVV10", "starting_structure": "a calculated one from the Materials Project"}, "ground_state": {"method": "r²SCAN+rVV10", "program": "dft", "energy_above_hull_meV_per_atom": 0, "band_gap_eV": 1.88, "band_gap_with_spin_orbit_eV": 1.66, "magnetic_order": "none"}, "notes_on_the_results": {"notes": ["The remaining notes are on the crystal's structure and ground state.", "The crystal's relaxation began in space group Pna2_1 with 12 atoms in the primitive cell, and ended within 0.03 Å of the higher symmetry of space group Pnma.", "Only estimates put some other structures of this formula higher, so one may still be lower. They rest on stored DFT results in the DFT code's r²SCAN, shifted by a fit to the scale of the DFT code's r²SCAN+rVV10. Only the shift depends on structures that a learned potential relaxed."]}, "run_times": {"this_property": ["HSE06 single point with band energies, 2 runs (12 atoms): 25 s (12 k-points, bands at 5 k-points) and 40 s (32 k-points, bands at 6 k-points) on 16 vCPUs (AMD EPYC).", "HSE06+SOC single point with band energies (12 atoms, 12 k-points, bands at 5 k-points): 3.0 min on 32 vCPUs (AMD EPYC).", "Together these used 1.9 vCPU-hours."]}}